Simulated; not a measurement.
{"formula": "BaIrAl6", "space_group": "P4/mmm", "property": "electric field gradients and quadrupole couplings", "method": {"name": "r²SCAN", "program": "dft", "known_error": "These runs use's own PAW data, which differ from the ground state's."}, "notes": ["The gradients are for atoms at rest. Vzz is the tensor's principal value of largest size. A coupling is the size of eQVzz/h, for the isotope's tabulated quadrupole moment Q (Stone, IAEA, INDC(NDS)-0833, 2021). A site's number counts its element's sites in the structure's order.", "Spin–orbit coupling is left out, which can move the gradients at and beside Ir. In our tests it moved some heavy elements' by next to nothing, and Bi's in Bi₂Se₃ by over half."], "caution": "Some of these results are doubtful; see the notes after them.", "structure": {"cell": {"a": 4.366, "c": 8.619}, "sites": [["Ba", "1a", 0, 0, 0], ["Ir", "1b", 0, 0, 0.5], ["Al", "2h", 0.5, 0.5, 0.1545], ["Al", "4i", 0, 0.5, 0.3438]], "relaxed_in": "r²SCAN", "starting_structure": "a calculated one from the Alexandria database"}, "values": {"sites": {"Ba": {"Vzz_1e21_V_per_m2": 6.96, "asymmetry": 0.0, "isotope": "137Ba", "quadrupole_coupling_size_MHz": 39.7, "highest_NQR_line_MHz": 19.8}, "Ir": {"Vzz_1e21_V_per_m2": 7.72, "asymmetry": 0.0, "Vzz_axis": "along c", "isotope": "191Ir", "quadrupole_coupling_size_MHz": 152, "highest_NQR_line_MHz": 76.2}, "Al1": {"Vzz_1e21_V_per_m2": -0.97, "asymmetry": 0.0, "isotope": "27Al", "quadrupole_coupling_size_MHz": 3.44, "highest_NQR_line_MHz": 1.03}, "Al2": {"Vzz_1e21_V_per_m2": 2.72, "asymmetry": 0.1, "isotope": "27Al", "quadrupole_coupling_size_MHz": 9.64, "highest_NQR_line_MHz": 2.89}}}, "ground_state": {"method": "r²SCAN", "program": "dft", "energy_above_hull_meV_per_atom": 78, "magnetic_order": "none"}, "notes_on_the_results": {"notes": ["By Löwdin's projections in the DFT code, Ir's d orbitals hold 8.30 electrons, and dxy + dx²−y² − (dxz + dyz)/2 − dz² is −0.05, with z along the axis of Vzz. These counts move charge from anions to cations, so they compare only between sites with like neighbours, and to about 0.03 electron. A positive imbalance makes Vzz more positive, but uneven p orbitals, which aren't counted, often outweigh it.", "The gradient at Ir is less sure than the known error says.", "At Ba, Al1 and Al2, a coarser mesh of k-points may change the gradient by up to a quarter, or by 0.04 × 10²¹ V/m² where it is small."]}, "run_times": {"this_property": ["r²SCAN single point with electric field gradients (8 atoms, 2,366 k-points): 20 s on 4 vCPUs (Intel Xeon).", "r²SCAN single point with electric field gradients on a coarser k-mesh as a check (8 atoms, 1,152 k-points): 16 s on 4 vCPUs (Intel Xeon).", "r²SCAN single point (8 atoms, 512 k-points): 11 s on 4 vCPUs (AMD EPYC).", "Together these used 3.1 vCPU-minutes."]}}